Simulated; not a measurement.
{"material": "amorphous In₅₉Si₂₉Sn₁₂ oxide", "family": "amorphous oxide semiconductors", "design": {"base": "In", "second": "Sn", "second_percent": 12, "third": "Si", "third_percent": 29, "fourth": null, "fourth_percent": 0}, "nominal_atomic_percent": {"In": 21.81, "O": 63.03, "Si": 10.72, "Sn": 4.44}, "method": "One cell of this glass, which learned potentials quenched from the melt and DFT then relaxed. One cell's values scatter about the glass's. Springs kept the hot anions from pairing. So fast a quench leaves more disorder than a real glass has, and the composition may really crystallise or unmix. VASP then calculated the cells in r²SCAN+rVV10 at one k-point, without spin. A cell counts as relaxed if no force is over 0.15 eV/Å. A learned potential proposes how the ions follow a strain or a field, and directions in which it slides are pinned. That can leave one cell's modulus a fifth too high. The moduli are Voigt's averages, an upper bound. Neighbours are counted within 1.32 times the cation's usual distance to its three nearest anions, and their means are over the cations. The mean bond length averages each kind of bond's median. The formation energy is from the elements' crystals and molecules, whose runs had their own cutoff and k-meshes, with no correction. The electrons' responses are plain r²SCAN's. The spectrum is of independent electrons on a finer mesh, with the empty bands raised by HSE06's shift. Tauc's line is fitted where α is 30,000 to 200,000 per cm, and no gap is given where it ends well below the cells' lowest transitions. The index is at 633 nm, from ε∞ in a finite field, with that spectrum's dispersion.", "check_against_measurements": {"summary": "Against measurements on dense films and bulk glasses of oxides and oxynitrides, this method's mean error, and its root-mean-square error in a change, were: density 1% low and 5% (45 cases); Young's modulus 18% low and 21% (29 cases); index 1% high and 3% (34 cases); dielectric constant κ 3% low and 37% (76 cases); Tauc gap 13% low and 23% (31 cases, and 1 with no value). Over amorphous materials of all sorts, they were 1% high and 2% for 50 bond lengths, and 1% high and 13% for 53 coordination numbers. No formation energy or thermal conductivity was compared.", "properties": {"density": {"bar": "met", "least_change_taken_as_resolved": "12%"}, "Young's modulus": {"bar": "missed, with an error in a change of 21% (23% among films), against a bar of 11% and 64% for predicting no change", "least_change_taken_as_resolved": "26%"}, "refractive index": {"bar": "missed, with an error in a change of 4.1% among films, against a bar of 3.5% and 19% for predicting no change", "least_change_taken_as_resolved": "7%"}, "dielectric constant κ": {"bar": "missed, with an error in a change of 37% (45% among films), against a bar of 15% and 90% for predicting no change", "least_change_taken_as_resolved": "57%"}, "mean bond length": {"bar": "missed, with an error in a change of 2.7% among films, against a bar of 2% and 22% for predicting no change", "least_change_taken_as_resolved": "4%"}, "mean coordination number": {"bar": "missed, with an error in a change of 13% (15% among films), against a bar of 10% and 69% for predicting no change", "least_change_taken_as_resolved": "17%"}}}, "atoms_in_the_cell": {"In": 22, "O": 63, "Si": 11, "Sn": 4}, "density_g_per_cm3": 5.637, "youngs_modulus_gpa": 108.45, "mean_coordination": 5.135, "mean_bond_length_angstrom": 2.024, "formation_energy_ev_per_atom": -2.167, "bulk_modulus_gpa": 95.95, "shear_modulus_gpa": 41.342, "failures": [], "structure_from_the_learned_potential": {"cubic_cell_side_angstrom": 10.86, "positions_angstrom": {"In": [[7.384, 3.811, 2.565], [7.731, 5.693, 10.05], [8.601, 7.614, 2.781], [8.751, 1.189, 4.633], [0.142, 9.604, 1.965], [2.09, 7.154, 2.22], [2.522, 2.244, 8.757], [0.804, 2.838, 5.321], [8.152, 2.622, 10.484], [7.274, 10.728, 1.45], [10.524, 5.509, 0.875], [2.834, 0.746, 1.532], [7.92, 3.082, 7.378], [5.197, 6.742, 0.91], [0.243, 8.68, 8.279], [1.073, 6.807, 5.699], [3.315, 9.615, 7.136], [8.312, 10.555, 8.002], [5.035, 3.37, 0.404], [3.859, 5.868, 4.4], [10.296, 2.184, 1.993], [5.645, 8.521, 3.89]], "O": [[4.344, 7.263, 2.673], [4.488, 2.539, 9.441], [3.324, 2.777, 1.523], [7.895, 8.669, 4.595], [10.852, 0.815, 5.452], [2.06, 2.658, 3.731], [5.861, 2.6, 6.75], [1.293, 9.311, 6.431], [9.086, 9.4, 1.169], [4.58, 8.12, 7.819], [6.663, 2.206, 1.151], [8.348, 5.56, 3.336], [9.373, 9.071, 6.894], [8.584, 6.996, 0.579], [3.151, 6.331, 6.361], [7.47, 4.806, 5.922], [3.171, 6.237, 8.914], [3.923, 5.13, 0.183], [10.688, 7.226, 2.231], [10.275, 10.808, 8.713], [6.912, 2.571, 4.222], [6.123, 10.19, 7.917], [2.294, 7.453, 4.221], [9.602, 1.162, 0.139], [2.192, 9.14, 9.032], [9.706, 6.965, 5.323], [0.857, 0.665, 2.076], [4.584, 1.443, 4.874], [0.459, 6.518, 7.663], [8.724, 0.727, 2.684], [6.4, 4.963, 1.071], [4.816, 4.071, 4.66], [9.826, 5.3, 9.75], [3.617, 0.734, 7.641], [2.34, 0.066, 4.778], [4.185, 10.68, 2.825], [8.051, 8.906, 9.532], [6.167, 6.996, 9.938], [9.96, 2.65, 8.955], [5.448, 5.691, 7.421], [2.766, 5.123, 2.764], [7.379, 1.451, 8.904], [6.766, 8.651, 2.172], [1.979, 9.028, 1.042], [0.108, 9.44, 4.035], [4.538, 9.679, 5.234], [0.806, 3.807, 1.68], [5.751, 6.723, 4.986], [8.164, 1.144, 6.504], [7.222, 3.979, 9.175], [6.135, 10.521, 10.667], [4.18, 8.377, 10.646], [0.541, 4.942, 4.876], [10.55, 8.265, 10.18], [1.439, 3.237, 7.261], [9.044, 3.791, 1.198], [1.723, 4.208, 9.636], [1.618, 6.314, 0.306], [9.723, 3.015, 4.062], [3.38, 10.859, 10.601], [9.719, 4.008, 6.751], [1.218, 1.396, 10.046], [7.514, 7.256, 6.841]], "Si": [[8.623, 8.033, 5.917], [3.907, 0.089, 4.384], [2.24, 3.634, 2.476], [10.548, 1.258, 9.637], [6.525, 6.08, 6.266], [0.864, 10.329, 5.13], [5.523, 2.733, 5.119], [2.859, 9.341, 10.517], [9.068, 8.41, 10.704], [2.596, 5.465, 10.191], [4.083, 6.561, 7.653]], "Sn": [[9.386, 4.936, 4.945], [5.474, 1.237, 8.273], [5.883, 8.916, 9.503], [0.128, 4.517, 8.288]]}}, "structure_relaxed_by_dft": {"cubic_cell_side_angstrom": 10.834, "positions_angstrom": {"In": [[7.365, 3.78, 2.575], [7.728, 5.67, 10.026], [8.587, 7.587, 2.786], [8.753, 1.159, 4.63], [0.136, 9.56, 1.934], [2.101, 7.143, 2.216], [2.513, 2.252, 8.754], [0.814, 2.842, 5.317], [8.12, 2.595, 10.471], [7.212, 10.695, 1.472], [10.495, 5.48, 0.883], [2.821, 0.747, 1.498], [7.907, 3.082, 7.364], [5.239, 6.762, 0.933], [0.24, 8.665, 8.265], [1.056, 6.829, 5.681], [3.315, 9.593, 7.109], [8.298, 10.546, 7.997], [5.034, 3.392, 0.39], [3.829, 5.845, 4.401], [10.276, 2.165, 1.984], [5.616, 8.489, 3.892]], "O": [[4.325, 7.237, 2.679], [4.478, 2.569, 9.41], [3.322, 2.777, 1.506], [7.84, 8.656, 4.599], [0.006, 0.82, 5.445], [2.051, 2.639, 3.717], [5.847, 2.592, 6.737], [1.287, 9.283, 6.395], [9.03, 9.376, 1.186], [4.58, 8.085, 7.777], [6.626, 2.188, 1.155], [8.332, 5.537, 3.324], [9.345, 9.056, 6.881], [8.573, 6.977, 0.578], [3.117, 6.276, 6.358], [7.451, 4.778, 5.903], [3.153, 6.234, 8.905], [3.927, 5.153, 0.21], [10.668, 7.208, 2.236], [10.281, 10.792, 8.68], [6.9, 2.527, 4.222], [6.088, 10.17, 7.881], [2.29, 7.474, 4.216], [9.577, 1.138, 0.136], [2.194, 9.12, 8.994], [9.665, 6.951, 5.303], [0.85, 0.644, 2.062], [4.532, 1.455, 4.877], [0.437, 6.525, 7.649], [8.676, 0.733, 2.675], [6.412, 4.958, 1.074], [4.834, 4.07, 4.62], [9.815, 5.306, 9.723], [3.583, 0.746, 7.618], [2.319, 0.031, 4.687], [4.226, 10.684, 2.79], [8.048, 8.871, 9.485], [6.165, 6.965, 9.901], [9.955, 2.655, 8.946], [5.424, 5.638, 7.418], [2.745, 5.11, 2.769], [7.349, 1.441, 8.89], [6.726, 8.57, 2.157], [2.005, 9.029, 1.042], [0.042, 9.426, 4.012], [4.526, 9.673, 5.219], [0.803, 3.784, 1.66], [5.717, 6.702, 5.002], [8.174, 1.154, 6.502], [7.197, 3.961, 9.156], [6.142, 10.465, 10.632], [4.185, 8.355, 10.606], [0.55, 4.948, 4.856], [10.55, 8.306, 10.197], [1.466, 3.257, 7.241], [9.022, 3.769, 1.192], [1.728, 4.198, 9.637], [1.601, 6.307, 0.317], [9.699, 3.004, 4.054], [3.399, 0.015, 10.537], [9.707, 4.01, 6.742], [1.227, 1.409, 10.07], [7.497, 7.214, 6.848]], "Si": [[8.584, 8.017, 5.914], [3.896, 0.096, 4.349], [2.235, 3.619, 2.463], [10.538, 1.258, 9.624], [6.5, 6.044, 6.267], [0.848, 10.294, 5.095], [5.51, 2.72, 5.107], [2.872, 9.325, 10.476], [9.046, 8.397, 10.686], [2.596, 5.463, 10.189], [4.064, 6.526, 7.638]], "Sn": [[9.371, 4.92, 4.933], [5.442, 1.242, 8.255], [5.876, 8.88, 9.452], [0.145, 4.521, 8.271]]}}, "run_times": ["melt and quench on the learned potential PET-MAD-S 1.6 (with VASP's single points, to correct its pressure), 6 runs (100 to 103 atoms): 2,379 to 6,124 s each on 16 vCPUs (AMD EPYC, Intel Xeon).", "r²SCAN+rVV10 relaxation in VASP, 6 runs (100 to 103 atoms): 448 to 5,762 s each on 16 vCPUs (AMD EPYC, Intel Xeon).", "r²SCAN response to a field in VASP, 4 runs (100 to 103 atoms): 1,589 to 2,616 s each on 16 vCPUs (AMD EPYC).", "r²SCAN+rVV10 force constants in VASP, 4 runs (100 to 103 atoms): 749 to 1,133 s each on 16 vCPUs (AMD EPYC, Intel Xeon).", "r²SCAN+rVV10 elastic constants in VASP, 6 runs (100 to 103 atoms): 1,135 to 2,084 s each on 16 vCPUs (AMD EPYC, Intel Xeon).", "HSE06 levels in VASP, 4 runs (100 to 103 atoms): 244 to 302 s each on 16 vCPUs (AMD EPYC).", "r²SCAN optical spectrum in VASP, 4 runs (100 to 103 atoms): 1,669 to 2,100 s each on 16 vCPUs (AMD EPYC)."]}